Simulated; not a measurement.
{"formula": "Cs2Au3Sb4", "space_group": "Fmmm", "property": "plasma frequency and Fermi velocity", "method": {"name": "r²SCAN+rVV10", "program": "The DFT code and BoltzTraP2 26.3.1", "known_error": "In our tests on 28 metals, its plasma frequencies missed the measured ones by 13% in the median and were mostly too high, most of all in the magnets Fe and FeSn, at 1.7 and 2.6 times the measured."}, "notes": ["BoltzTraP2 interpolated the bands from 313 irreducible k-points. The sums over the Fermi surface are at 300 K, without spin–orbit coupling. The plasma frequency is Drude's, unscreened. All electrons are taken to have one mean free path λ, which isn't calculated. Correlations that make electrons heavier are left out."], "structure": {"cell": {"a": 7.325, "b": 12.71, "c": 13.141}, "sites": [["Cs", "8i", 0, 0, 0.3589], ["Au", "4a", 0, 0, 0], ["Au", "8e", 0.25, 0.25, 0], ["Sb", "16m", 0, 0.1709, 0.1272]], "relaxed_in": "r²SCAN+rVV10", "starting_structure": "a calculated one from the Open Quantum Materials Database"}, "values": {"plasma_frequency_eV": 2.51, "rms_fermi_velocity_1e5_m_per_s": 5.87, "resistivity_times_mean_free_path_1e-16_ohm_m2": 46.4, "lowest_plasma_frequency_eV": 0.89, "highest_plasma_frequency_eV": 3.31, "resistivity_times_mean_free_path_along_best_axis_1e-16_ohm_m2": 28.2, "resistivity_times_mean_free_path_along_worst_axis_1e-16_ohm_m2": 300}, "ground_state": {"method": "r²SCAN+rVV10", "program": "dft", "energy_above_hull_meV_per_atom": 34, "magnetic_order": "none"}, "notes_on_the_results": {"notes": ["The plasma frequency is 3.31 eV along c, 2.69 along b and 0.89 along a, with a root mean square of 2.51. On their own k-mesh, these sums have 0.24 states per eV and atom at the Fermi level.", "The resistivity times λ is 28.2 × 10⁻¹⁶ Ω m² along c, 38.8 along b and 300 along a, with a harmonic mean of 46.4."]}, "run_times": {"this_property": ["r²SCAN+rVV10 single point with band energies, 5 runs (9 atoms, 162 k-points): from 12 s (bands at 120 k-points) to 33 s (bands at 320 k-points) on 16 vCPUs, summing to 1.7 min.", "BoltzTraP2, band interpolation and Boltzmann transport, 3 runs (9 atoms, 3 bands): from 3 s (51 irreducible k-points) to 3 s (313 irreducible k-points) on 4 vCPUs (AMD EPYC), summing to 9 s.", "Together these used 28 vCPU-minutes."]}}